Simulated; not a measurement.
{"formula": "Be2SnSiAs4", "space_group": "I-4", "property": "surface energy and band edges", "of": {"face": "(1 1 0)", "terminations": ["As, with BeSi at 0.21 Å beneath it as cut", "BeSnAs2, with As at 1.73 Å beneath it as cut"]}, "method": {"name": "r²SCAN on a slab, with HSE06 for the band edges that are marked so", "program": "dft", "known_error": "In our tests on ten faces, ionisation energies were on average 0.4 eV off in HSE06 and 0.8 in r²SCAN, and up to 1.1 and 1.7 too low (MgO), and seven faces' affinities 0.3 and 0.4 eV off on average, and up to 0.9 and 1.2; the surface energy is untested."}, "notes": ["The band edges are the crystal's own, and leave out the face's states in the gap, which either side may hold.", "The cut breaks 4.7 Be–As (2.26 to 2.29 Å), 2.4 Si–As (2.38 Å) and 2.4 Sn–As (2.59 Å) bonds per nm², for the two new faces together.", "The slab's two sides differ, so its energy and stress are their means, and any pair of numbers is in the order of the terminations.", "The slab is bare and stoichiometric. A learned potential (PET-OMat) chose its cut and starting positions, from which r²SCAN relaxed it, with its middle held. A reconstruction may have been missed.", "The remaining notes are on the crystal's structure and ground state.", "With spin–orbit coupling a gap in r²SCAN is usually too narrow, so it needn't be nearer the real one than the gap without."], "values": {"mean_surface_energy_J_per_m2": 0.89, "ionisation_energy_eV": [5.3, 5.09], "electron_affinity_eV": [4.35, 4.14], "ionisation_energy_hse06_eV": [5.48, 5.26], "electron_affinity_hse06_eV": [4.17, 3.94], "empty_surface_states_below_conduction_bottom_eV": 0.52, "mean_tensile_surface_stress_averaged_over_directions_N_per_m": 0.6, "outer_atoms_move_out_from_slab_middle_A": [{"As": 0.12}, {"As": {"least": 0.03, "greatest": 0.24}, "Be": -0.47, "Sn": -0.37}]}, "structure": {"cell": {"a": 5.475, "c": 10.974}, "sites": [["Be", "2a", 0, 0, 0], ["Be", "2c", 0, 0.5, 0.25], ["Sn", "2b", 0, 0, 0.5], ["Si", "2d", 0, 0.5, 0.75], ["As", "8g", 0.2164, 0.23, 0.1322]], "relaxed_in": "r²SCAN", "starting_structure": "a calculated one from the Open Quantum Materials Database", "slab": {"atoms": 40, "thickness_A": 19.4, "surface_cell": {"a": 6.72, "b": 6.72, "gamma": 109.6}}}, "ground_state": {"method": "r²SCAN", "program": "dft", "energy_above_hull_meV_per_atom": 14, "magnetic_order": "none"}, "notes_on_the_results": {"notes": ["The values leave out spin–orbit coupling, which takes the crystal's gap from 0.95 to 0.85 eV, and can move both band edges.", "The remaining notes are on the crystal's structure and ground state.", "At its size, the gap in r²SCAN is typically 20 to 40% too narrow, by our tests, and can be under half the real one."]}, "run_times": {"this_property": ["The learned potential PET-OMat, first guess at the structure, which DFT may not use (8 atoms): 15 s on 4 vCPUs (AMD EPYC).", "The learned potential PET-OMat, screening and relaxations of candidate slabs, 3 runs (at most 128 atoms): from 62 s (1 face) to 6.0 min (14 faces) on 16 vCPUs, summing to 8.0 min.", "r²SCAN single point, 21 runs: from 17 s (16 atoms, 126 k-points) to 7.0 min (80 atoms, 54 k-points, cell with vacuum) on 16 vCPUs (AMD EPYC), summing to 31 min.", "r²SCAN single point, 8 runs: from 8 s (8 atoms, 63 k-points) to 31 s (24 atoms, 12 k-points, cell with vacuum) on 4 vCPUs (AMD EPYC), summing to 2.7 min.", "r²SCAN relaxation in a fixed cell, 7 runs (cell with vacuum): from 22 s (24 atoms, 9 k-points, 6 steps) to 2.8 min (64 atoms, 15 k-points, 8 steps) on 16 vCPUs (AMD EPYC), summing to 8.1 min.", "r²SCAN single point with band energies, 2 runs (cell with vacuum): 95 s (40 atoms, 25 k-points, bands at 20 k-points) and 2.6 min (64 atoms, 18 k-points, bands at 22 k-points) on 16 vCPUs (AMD EPYC).", "r²SCAN single point with band energies, 2 runs (8 atoms, bands at 1 k-point): 7 s (4×4×4 k-mesh) and 8 s (5×5×5 k-mesh) on 4 vCPUs (AMD EPYC).", "HSE06 single point with band energies (8 atoms, 5×5×5 k-mesh, bands at 4 k-points): 44 s on 16 vCPUs (AMD EPYC).", "HSE06 single point, 3 runs (cell with vacuum): from 6.5 min (24 atoms, 9 k-points) to 27 min (48 atoms, 6 k-points) on 16 vCPUs (AMD EPYC), summing to 50 min.", "Together these used 27 vCPU-hours.", "These runs were for 5 cuts of its faces together."]}}